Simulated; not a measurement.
{"formula": "C13H12CuN2O8", "space_group": "P-1", "property": "electric field gradients and quadrupole couplings", "method": {"name": "r²SCAN+rVV10", "program": "dft", "known_error": "In our tests on 74 crystals, none a known magnet or with a U, 83 quadrupole couplings lay typically 10% from the measured ones, but small ones can be far off, and in four salts with nearly degenerate d orbitals Fe's Mössbauer splittings were mostly 1.6 to 3 times too large."}, "notes": ["The gradients are for atoms at rest. Vzz is the tensor's principal value of largest size. A coupling is the size of eQVzz/h, for the isotope's tabulated quadrupole moment Q (Stone, IAEA, INDC(NDS)-0833, 2021). A site's number counts its element's sites in the structure's order.", "The gradients are those of the magnetic state, whose order, uneven filling of the orbitals or slight distortion can give a site a gradient or an asymmetry that the structure's symmetry forbids. Where it makes a site's atoms differ, the largest is given. An NQR line leaves out the hyperfine field of that order, which would split it.", "Our tests had no ²H, and no ¹⁴N in a molecule. Where water or a CH₃, NH₃ or NH₄ group turns, a measured coupling is an average, and can be far smaller.", "The remaining notes are on the crystal's structure and ground state.", "r²SCAN binds monovalent Cu in oxides too weakly against divalent Cu and the metal, by about 0.1 eV for each Cu atom in our test against measurement. So it makes Cu₂O unstable against CuO and Cu, though the real one is stable.", "Without a U, the gap in r²SCAN+rVV10 of a compound with moments on an open d shell can be several times too narrow.", "r²SCAN+rVV10 can choose the wrong magnetic order, or give one to a crystal that really has none."], "caution": "Some of these results are doubtful; see the notes after them.", "structure": {"cell": {"a": 7.018, "b": 9.371, "c": 11.099, "alpha": 106.9, "beta": 91.2, "gamma": 103.48}, "sites": [["N", "2i", 0.1736, 0.1879, 0.485], ["N", "2i", 0.2954, 0.2794, 0.8374], ["H", "2i", 0.0315, 0.6648, 0.712], ["H", "2i", 0.009, 0.0954, 0.1316], ["H", "2i", 0.077, 0.3859, 0.516], ["H", "2i", 0.1468, 0.7632, 0.0104], ["H", "2i", 0.2445, 0.5393, 0.105], ["H", "2i", 0.2624, 0.9848, 0.4385], ["H", "2i", 0.3447, 0.5904, 0.6438], ["H", "2i", 0.3309, 0.6974, 0.3388], ["H", "2i", 0.3689, 0.3576, 0.1924], ["H", "2i", 0.4201, 0.7673, 0.671], ["H", "2i", 0.4048, 0.6491, 0.4529], ["H", "2i", 0.4374, 0.1204, 0.0454], ["Cu", "2i", 0.2772, 0.2467, 0.6608], ["C", "2i", 0.0323, 0.2552, 0.3181], ["C", "2i", 0.0551, 0.1219, 0.2311], ["C", "2i", 0.0924, 0.284, 0.4439], ["C", "2i", 0.136, 0.021, 0.2738], ["C", "2i", 0.1619, 0.875, 0.1867], ["C", "2i", 0.1936, 0.501, 0.839], ["C", "2i", 0.1948, 0.0584, 0.4018], ["C", "2i", 0.2545, 0.4051, 0.913], ["C", "2i", 0.2763, 0.4363, 0.0432], ["C", "2i", 0.345, 0.3333, 0.0908], ["C", "2i", 0.3557, 0.1771, 0.88], ["C", "2i", 0.3816, 0.0426, 0.7729], ["C", "2i", 0.3845, 0.2012, 0.0092], ["O", "2i", 0.13, 0.864, 0.0666], ["O", "2i", 0.148, 0.6221, 0.8917], ["O", "2i", 0.196, 0.4476, 0.7187], ["O", "2i", 0.2059, 0.7744, 0.223], ["O", "2i", 0.3435, 0.05, 0.6617], ["O", "2i", 0.4205, 0.6677, 0.6095], ["O", "2i", 0.4335, 0.9355, 0.7967], ["O", "2i", 0.4174, 0.6412, 0.3627]], "relaxed_in": "r²SCAN+rVV10", "starting_structure": "a measured one from the Crystallography Open Database"}, "values": {"sites": {"N1": {"Vzz_1e21_V_per_m2": -5.67, "asymmetry": 0.1, "isotope": "14N", "quadrupole_coupling_size_MHz": 2.8, "highest_NQR_line_MHz": 2.17}, "N2": {"Vzz_1e21_V_per_m2": -6.02, "asymmetry": 0.23, "isotope": "14N", "quadrupole_coupling_size_MHz": 2.97, "highest_NQR_line_MHz": 2.4}, "H1": {"Vzz_1e21_V_per_m2": 2.77, "asymmetry": 0.04, "isotope": "2H", "quadrupole_coupling_size_MHz": 0.192, "highest_NQR_line_MHz": 0.146}, "H2": {"Vzz_1e21_V_per_m2": 2.79, "asymmetry": 0.02, "isotope": "2H", "quadrupole_coupling_size_MHz": 0.193, "highest_NQR_line_MHz": 0.146}, "H3": {"Vzz_1e21_V_per_m2": 2.79, "asymmetry": 0.07, "isotope": "2H", "quadrupole_coupling_size_MHz": 0.193, "highest_NQR_line_MHz": 0.148}, "H4": {"Vzz_1e21_V_per_m2": 2.59, "asymmetry": 0.12, "isotope": "2H", "quadrupole_coupling_size_MHz": 0.179, "highest_NQR_line_MHz": 0.14}, "H5": {"Vzz_1e21_V_per_m2": 2.72, "asymmetry": 0.04, "isotope": "2H", "quadrupole_coupling_size_MHz": 0.188, "highest_NQR_line_MHz": 0.143}, "H6": {"Vzz_1e21_V_per_m2": 2.74, "asymmetry": 0.06, "isotope": "2H", "quadrupole_coupling_size_MHz": 0.189, "highest_NQR_line_MHz": 0.145}, "H7": {"Vzz_1e21_V_per_m2": 3.9, "asymmetry": 0.12, "isotope": "2H", "quadrupole_coupling_size_MHz": 0.269, "highest_NQR_line_MHz": 0.21}, "H8": {"Vzz_1e21_V_per_m2": 3.97, "asymmetry": 0.1, "isotope": "2H", "quadrupole_coupling_size_MHz": 0.274, "highest_NQR_line_MHz": 0.213}, "H9": {"Vzz_1e21_V_per_m2": 2.73, "asymmetry": 0.02, "isotope": "2H", "quadrupole_coupling_size_MHz": 0.188, "highest_NQR_line_MHz": 0.142}, "H10": {"Vzz_1e21_V_per_m2": 3.31, "asymmetry": 0.14, "isotope": "2H", "quadrupole_coupling_size_MHz": 0.229, "highest_NQR_line_MHz": 0.179}, "H11": {"Vzz_1e21_V_per_m2": 3.02, "asymmetry": 0.12, "isotope": "2H", "quadrupole_coupling_size_MHz": 0.209, "highest_NQR_line_MHz": 0.163}, "H12": {"Vzz_1e21_V_per_m2": 2.69, "asymmetry": 0.04, "isotope": "2H", "quadrupole_coupling_size_MHz": 0.186, "highest_NQR_line_MHz": 0.141}, "Cu": {"Vzz_1e21_V_per_m2": -11.8, "asymmetry": 0.74, "Vzz_axis": "at 82° to its shortest bond (to N)", "isotope": "63Cu", "quadrupole_coupling_size_MHz": 62.8, "highest_NQR_line_MHz": 34.1}, "C1": {"Vzz_1e21_V_per_m2": 3.4, "asymmetry": 0.17}, "C2": {"Vzz_1e21_V_per_m2": 4.21, "asymmetry": 0.12}, "C3": {"Vzz_1e21_V_per_m2": 3.29, "asymmetry": 0.93}, "C4": {"Vzz_1e21_V_per_m2": 2.18, "asymmetry": 0.56}, "C5": {"Vzz_1e21_V_per_m2": 3.58, "asymmetry": 0.77}, "C6": {"Vzz_1e21_V_per_m2": 3.42, "asymmetry": 0.35}, "C7": {"Vzz_1e21_V_per_m2": 3.35, "asymmetry": 0.82}, "C8": {"Vzz_1e21_V_per_m2": -2.23, "asymmetry": 0.97}, "C9": {"Vzz_1e21_V_per_m2": 3.7, "asymmetry": 0.22}, "C10": {"Vzz_1e21_V_per_m2": 3.98, "asymmetry": 0.14}, "C11": {"Vzz_1e21_V_per_m2": 2.47, "asymmetry": 0.95}, "C12": {"Vzz_1e21_V_per_m2": 3.32, "asymmetry": 0.34}, "C13": {"Vzz_1e21_V_per_m2": 3.86, "asymmetry": 0.26}, "O1": {"Vzz_1e21_V_per_m2": 12.5, "asymmetry": 0.18, "isotope": "17O", "quadrupole_coupling_size_MHz": 7.75, "highest_NQR_line_MHz": 2.31}, "O2": {"Vzz_1e21_V_per_m2": -13.5, "asymmetry": 0.42, "isotope": "17O", "quadrupole_coupling_size_MHz": 8.37, "highest_NQR_line_MHz": 2.43}, "O3": {"Vzz_1e21_V_per_m2": 10.4, "asymmetry": 0.79, "isotope": "17O", "quadrupole_coupling_size_MHz": 6.41, "highest_NQR_line_MHz": 1.76}, "O4": {"Vzz_1e21_V_per_m2": -14.4, "asymmetry": 0.2, "isotope": "17O", "quadrupole_coupling_size_MHz": 8.88, "highest_NQR_line_MHz": 2.64}, "O5": {"Vzz_1e21_V_per_m2": 10.3, "asymmetry": 0.76, "isotope": "17O", "quadrupole_coupling_size_MHz": 6.37, "highest_NQR_line_MHz": 1.75}, "O6": {"Vzz_1e21_V_per_m2": -13.7, "asymmetry": 0.81, "isotope": "17O", "quadrupole_coupling_size_MHz": 8.47, "highest_NQR_line_MHz": 2.31}, "O7": {"Vzz_1e21_V_per_m2": -12.9, "asymmetry": 0.34, "isotope": "17O", "quadrupole_coupling_size_MHz": 8.01, "highest_NQR_line_MHz": 2.35}, "O8": {"Vzz_1e21_V_per_m2": -12.5, "asymmetry": 0.87, "isotope": "17O", "quadrupole_coupling_size_MHz": 7.77, "highest_NQR_line_MHz": 2.1}}}, "ground_state": {"method": "r²SCAN+rVV10", "program": "dft", "energy_above_hull_meV_per_atom": 181, "magnetic_order": "antiferromagnetic", "kind_of_order_is_decided_in_this_method": false}, "notes_on_the_results": {"notes": ["By Löwdin's projections, Cu's d orbitals hold 9.30 electrons, and dxy + dx²−y² − (dxz + dyz)/2 − dz² is −0.55, with z along the axis of Vzz. These counts move charge from anions to cations, so they compare only between sites with like neighbours, and to about 0.03 electron. A positive imbalance makes Vzz more positive, but uneven p orbitals, which aren't counted, often outweigh it.", "Where the asymmetry is near 1, Vzz's sign and axis say little.", "The remaining notes are on the crystal's structure and ground state.", "Its volume ends 7% smaller than in the measured structure from which it began. The calculation leaves out thermal and zero-point expansion.", "The magnetic order is undecided, since the lowest states are too close to rank with confidence.", "The gap depends on the order: in r²SCAN+rVV10 and on the same k-points, another state, with a net moment of 1.0 μB per formula unit, has a gap that is 0.06 eV narrower."]}, "run_times": {"this_property": ["r²SCAN+rVV10 single point with electric field gradients (72 atoms, 72 k-points, spin-polarised): 2.2 min on 16 vCPUs (AMD EPYC).", "r²SCAN+rVV10 single point (72 atoms, 72 k-points, spin-polarised): 3.0 min on 16 vCPUs (AMD EPYC).", "Together these used 84 vCPU-minutes."]}}